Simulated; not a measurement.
{"formula": "Ni3OF5", "space_group": "P2_1", "property": "refractive index and optical absorption", "method": {"name": "r²SCAN+U by independent particles, moved to HSE06's gap, without excitons, local fields, phonons or spin–orbit coupling", "program": "dft", "known_error": "We have no test on magnets, and in our tests on 54 other crystals with direct gaps over 1.2 eV, it missed the refractive index measured below the gap by 3% on average."}, "notes": ["The onsets share the error of HSE06's gap. In our tests on 44 magnetic insulators of 3d metals, HSE06 missed the measured gap, mostly an edge of absorption, by 0.7 eV on average, and was usually too wide.", "The remaining notes are on the crystal's structure and ground state.", "In our tests on five chlorides and bromides, the gap in r²SCAN with a U was up to 1.5 eV too narrow. We have tested no fluoride, whose gap may be several eV too narrow.", "r²SCAN+U can choose the wrong magnetic order, or give one to a crystal that really has none."], "caution": "Some of these results are doubtful; see the notes after them.", "structure": {"cell": {"a": 5.575, "b": 4.639, "c": 7.697, "beta": 93.9}, "sites": [["Ni", "2a", 0.0763, 0, 0.3307], ["Ni", "2a", 0.2518, 0.5015, 0.9914], ["Ni", "2a", 0.412, 0.9791, 0.6682], ["O", "2a", 0.2133, 0.6898, 0.7666], ["F", "2a", 0.0442, 0.7867, 0.1023], ["F", "2a", 0.1219, 0.1934, 0.5636], ["F", "2a", 0.2856, 0.2946, 0.2258], ["F", "2a", 0.3809, 0.7939, 0.4295], ["F", "2a", 0.453, 0.1913, 0.8975]], "relaxed_in": "r²SCAN+U (U = 2.4 eV on Ni)", "starting_structure": "a calculated one from the Alexandria database"}, "values": {"refractive_index_at_long_wavelengths": 1.68, "electronic_permittivity": 2.81, "refractive_index_at_589_nm": 1.73, "refractive_index_at_589_nm_by_polarisation": {"along b": 1.71, "at 28° from a": 1.71, "at 32° from c": 1.77}, "birefringence_at_long_wavelengths": 0.051, "birefringence_at_589_nm": 0.061, "abbe_number": 15, "onset_of_direct_absorption_at_1_per_μm_eV": 3.2, "onset_above_band_gap_eV": 0.42, "onset_of_direct_absorption_at_10_per_μm_eV": 3.61, "direct_absorption_at_589_nm_per_μm": 0, "efficiency_of_an_ideal_solar_cell_0.5_μm_thick_by_direct_absorption_percent": 2.8}, "ground_state": {"method": "r²SCAN+U", "program": "dft", "energy_above_hull_meV_per_atom": 68, "magnetic_order": "antiferromagnetic"}, "notes_on_the_results": {"notes": ["Every transition is moved up by 1.51 eV, which makes the least direct gap 2.92 eV, as in HSE06. The band gap in HSE06 is 2.78 eV, and without phonons nothing is absorbed between the two.", "The transition across r²SCAN+U's least direct gap, at Γ, is forbidden or nearly so: its Kane energy 2|p|²/m is under 0.01 eV. No transition at that point up to 3.0 eV higher has a mean Kane energy of 1 eV.", "Some polarisation reaches 1 per μm at 3.16 eV, and at 3.36 eV all of them do, a spread of 0.20 eV. The first polarisation lies along c and the last along b, 90° apart.", "Up to 10 eV, the mean ε₂, smoothed by 0.1 eV, has peaks of 2.7 at 3.7 eV and 1.3 at 7.0 eV.", "Sunlight (AM1.5G) offers 3.2 mA/cm² above the band gap of 2.78 eV, of which a film 500 nm thick on a mirror, with no reflection at its front, absorbs 1.2 by direct transitions. With only the radiative loss of a perfect absorber with that gap, a film's efficiency would be 2.8%. That is as uncertain as the absorption near the edge.", "The shift exceeds the gap that it corrects, so the strength of the absorption near the edge is uncertain. Where that absorption is strong, the index is uncertain too, even at long wavelengths. In a magnet one shift for all transitions is crude, and those within an ion's own shell, which colour many such crystals, are missing."]}, "run_times": {"this_property": ["HSE06 single point with band energies (18 atoms, 48 k-points, bands at 4 k-points, spin-polarised): 51 s on 16 vCPUs (AMD EPYC).", "r²SCAN+U single point with independent-particle optics (18 atoms, 196 k-points, 98-point k-mesh for the optics, 172 bands, k·p interpolation between the k-points, spin-polarised): 2.0 min on 16 vCPUs (Intel Xeon).", "r²SCAN+U single point with independent-particle optics (18 atoms, 196 k-points, 1 k-point for the optics, 53 empty bands, spin-polarised): 3.0 min on 16 vCPUs (AMD EPYC).", "Together these used 93 vCPU-minutes."]}}